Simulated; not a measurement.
{"fragment": "MoCl4", "formula": "MoCl4", "face": "Mo(321)", "about": "Part of a network of reactions for the thermal atomic layer deposition of Mo on itself. The slab was cut from the crystal at rev-vdW-DF2's lattice (a = 3.149 Å), and is 8.2 Å thick, with its lowest 45% of atoms held. It has narrow (110) terraces, between close-packed steps. In rev-vdW-DF2's tests of this slab with Cl, CO and an adatom, a finer k-mesh than the energies' moved an energy of adsorption by up to 0.02 eV (0.9%), a wider cell (where the site was the same) by 0.010 eV (0.5%), and more held layers by 0.007 eV (0.4%), where the percentages are of those energies' mean size.", "method": "Plane-wave PAW DFT. rev-vdW-DF2 made the structures and vibrations, from starts that learned potentials proposed, and r²SCAN+rVV10, optB88-vdW and RPBE are single points on those structures. optB88-vdW is close kin to rev-vdW-DF2, so their agreement shows little, and RPBE has no dispersion, so it binds large fragments too weakly. A star marks what is adsorbed. Each fragment is alone in its cell on a clean face, where a film that grows is crowded and rough. Energies are electronic, with no zero-point energy unless they say so. The slab is Mo66, with its lowest 30 atoms held, in a cell of 1.11 nm² by 25 Å, with a dipole correction. Its k-mesh is 2×2 shifted for structures and 3×3 for energies, which are extrapolated from a Gaussian smearing of 0.2 eV. Each energy had a search for lower electronic states. rev-vdW-DF2's also tested for a magnet, and the other methods have spin only where it found one. Free molecules and solids were relaxed in rev-vdW-DF2 too, in cells and meshes of their own, and each method has one cutoff for them and the slab. Atoms count as bonded within 1.22 times the sum of their covalent radii plus 0.1 Å, and hollows of different stacking aren't told apart. Wavenumbers are with the slab held still, so by the reduced mass the stretch of a bond to one of its atoms is too low, by up to about half where that atom is much the lighter.", "search": "The learned potential PET-MAD relaxed 112 starts, which were made by bringing the free molecule down onto the face, and as that could put its centre on the slab, 72 more that were docked. It then tried 96 changes to the lowest. Another learned potential relaxed 144 more starts. DFT relaxed 5 of the proposed structures.", "known_errors": ["Against 9 binding energies of H, O and small molecules on Ru, Rh and Ir, derived from measurements, the mean absolute error was 0.33 eV (29% of the mean size) in rev-vdW-DF2, 0.49 (43%) in r²SCAN+rVV10, 0.33 (29%) in optB88-vdW and 0.29 (25%) in RPBE. In rev-vdW-DF2, all of them were too strong. RPBE's error is mostly that of NH₃ and two alkanes, which it binds too weakly or not at all. In rev-vdW-DF2, 7 differences between them of over 0.2 eV (0.61 on average) were 25% off, and 100% had the right sign. So rev-vdW-DF2 missed our pass mark (0.2 eV and 25%, with differences under 50% off and 85% right in sign). Trends between faces are barely tested. No measured case had a halogen, a precursor or a large ligand, or was on Mo or a compound.", "In all 26 whole reactions that were checked against tabulated enthalpies (of metal halides, carbonyls and RuO₄), all four methods put the way from the gaseous precursor to the film too far uphill, by a mean 1.6 to 1.9 eV a molecule (47% to 57% of the mean size). Their spread doesn't show this error, and how it's shared among the steps is unknown.", "A random 75 early fragments were searched again, about three times as hard and from another seed. In rev-vdW-DF2 that found a state over 0.1 eV lower (3% of a mean formation energy) in 6 of them, by at most 0.8 eV. The larger ones among them had had about 50 to 65 starts on PET-MAD, where later ones have 112."], "first_starts_that_became_something_else_on_PET-MAD": {"MoCl2* + 2 Cl*": 37, "MoCl* + 3 Cl*": 25, "MoCl3* + Cl*": 19, "Mo* + 4 Cl*": 1}, "adsorption_energy_eV": {"reaction": "MoCl4(g) → MoCl4*", "unpaired_electrons_in_the_gas": 2, "rev-vdW-DF2": -5.97, "r²SCAN+rVV10": -6.21, "optB88-vdW": -5.9, "RPBE": -3.86, "range": "2.35 eV, 43% of their mean size (0.31 eV without RPBE)", "signs": "agree"}, "formation_energy_eV": {"reaction": "Mo(solid) + 4 HCl(g) → MoCl4* + 2 H2(g)", "rev-vdW-DF2": -6.43, "r²SCAN+rVV10": -7.04, "optB88-vdW": -6.7, "RPBE": -4.55, "range": "2.49 eV, 40% of their mean size (0.61 eV without RPBE)", "signs": "agree"}, "desorption": {"about": "Whole, by detailed balance with an ideal gas, assuming that every collision sticks with no barrier, on 15 sites a nm². It may react sooner. The adsorbate's atoms vibrate harmonically on a rigid slab, with imaginary modes and those under 50 cm⁻¹ raised to that, which understates the entropy of what is loosely bound.", "°C": [200, 300, 400], "rev-vdW-DF2_zero_point_change_on_adsorbing_eV": 0.01, "free_energy_of_adsorption_at_10_Pa_eV": {"rev-vdW-DF2": [-4.56, -4.28, -4.0], "r²SCAN+rVV10": [-4.8, -4.52, -4.25], "optB88-vdW": [-4.49, -4.21, -3.93], "RPBE": [-2.45, -2.17, -1.89]}, "log10_rate_constant_per_s": {"rev-vdW-DF2": [-44.8, -33.9, -26.3], "r²SCAN+rVV10": [-47.5, -36.1, -28.2], "optB88-vdW": [-44.1, -33.3, -25.8], "RPBE": [-22.4, -15.4, -10.5], "range": [25.1, 20.7, 17.7], "range_without_RPBE": [3.4, 2.8, 2.4]}}, "in_rev-vdW-DF2": {"bonded": "Mo to 4 Mo; Cl to 2 Mo (×3); Cl to 1 Mo", "bonds_to_the_slab_Å": {"Mo1–Mo(s)": [2.44, 2.51, 3.28, 3.39], "Cl2–Mo(s)": [2.58, 2.67], "Cl3–Mo(s)": [2.49], "Cl4–Mo(s)": [2.59, 2.61], "Cl5–Mo(s)": [2.54, 2.86]}, "own_bonds_Å": {"Mo1–Cl2": 2.6, "Mo1–Cl3": 2.48, "Mo1–Cl4": 2.57, "Mo1–Cl5": 2.55}, "bader_charge_e": -1.64, "bader_charges_e": {"Mo1": 0.78, "Cl2": -0.6, "Cl3": -0.59, "Cl4": -0.63, "Cl5": -0.6}, "work_function_eV": {"clean": 4.45, "with_it": 4.54}, "d_band_centre_of_the_bonded_atoms_when_clean_eV": -0.19, "largest_move_of_a_slab_atom_Å": 0.09, "wavenumbers_cm-1": "46 53 74 104 113 133 143 163 175 184 194 204 226 250 254", "poses_and_their_eV_above_it_on_the_structures_mesh": [["Mo to 4 Mo; Cl to 2 Mo (×3); Cl to 1 Mo", 0.0], ["Mo to 4 Mo; Cl to 2 Mo (×4)", 0.01], ["Mo to 4 Mo; Cl to 1 Mo (×3); Cl to 2 Mo", 0.2]], "structure_Å": "Mo1 0.00 0.00 1.30; Cl2 1.97 -1.69 1.51; Cl3 1.56 1.56 2.42; Cl4 -1.72 -1.82 1.86; Cl5 -1.79 1.79 1.57; Mo(s) -1.65 -0.99 -1.50; Mo(s) -0.69 1.38 -0.69; Mo(s) 1.35 -0.46 -0.69; Mo(s) 2.33 1.96 0.08; Mo(s) 3.34 -2.35 -0.69; Mo(s) -1.59 -3.66 0.03; Mo(s) -3.62 -1.77 0.07; Mo(s) -2.65 3.31 -0.70"}, "doubts": ["Some of these results are doubtful; see the notes after them."], "notes_on_the_results": {"doubts": ["In DFT 1 of its 5 starts didn't stay whole, and the lowest of those became MoCl2* + 2 Cl*, so this minimum may be a high and short-lived one, whose energy is no guide to how strongly the face binds it."]}, "run_times": ["a search for a fragment's poses with the learned potential PET-MAD (71 atoms): 884 s on 16 vCPUs (AMD EPYC).", "relaxations with a learned potential, and not DFT (71 atoms): 44 s on one shared H100.", "rev-vdW-DF2 relaxation of a slab, 6 runs (66 to 71 atoms): 29 to 340 s each on 16 vCPUs (AMD EPYC).", "rev-vdW-DF2 single point on a slab, with a search for lower electronic states, 4 runs (66 to 71 atoms): 16 to 568 s each on 16 vCPUs (AMD EPYC).", "r²SCAN+rVV10 single point on a slab, with a search for lower electronic states, 2 runs (66 to 71 atoms): 117 to 220 s each on 16 vCPUs (AMD EPYC).", "optB88-vdW single point on a slab, with a search for lower electronic states, 2 runs (66 to 71 atoms): 36 to 83 s each on 16 vCPUs (AMD EPYC).", "RPBE single point on a slab, with a search for lower electronic states, 2 runs (66 to 71 atoms): 34 to 87 s each on 16 vCPUs (AMD EPYC, Intel Xeon).", "rev-vdW-DF2 force constants of an adsorbate by finite differences in the DFT code (71 atoms): 554 s on 16 vCPUs (AMD EPYC)."]}